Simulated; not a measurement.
{"formula": "Cs2NaAgF6", "space_group": "Fm-3m", "property": "magnetic ground state among collinear orders", "method": {"name": "r²SCAN", "program": "dft", "known_error": "On insulators without a U in our tests, it told rightly whether a magnet has a net moment or is an antiferromagnet in 124 of 135, missed measured ordered moments by 0.4 μB on average, and gave an order to 9 of 22 that really have none. Its competing phases and elements may have used any of our builds. Put on one zero, their energies agreed within 0.13 meV per atom in nine of ten, but about one magnetic run in fifty ended in another state."}, "notes": ["The moments are spins alone, and a site's is that within a sphere whose radius is about 0.4 of its atom's shortest bond."], "caution": "Some of these results are doubtful; see the notes after them.", "values": {"magnetic_order": "antiferromagnetic", "kind_of_order_is_decided_in_this_method": true, "net_moment_μB_per_formula_unit": 0.0, "site_moments_μB": {"Ag": [0.95, -0.95], "F": [0.17, -0.17]}, "list_of_orders": [{"order": "the ground state's order (spins opposed in 2/3 of the Ag–Ag pairs at 6.25 Å)", "energy_meV_per_magnetic_atom": -4.7}, {"order": "spins opposed in half of the Ag–Ag pairs at 6.25 Å", "energy_meV_per_magnetic_atom": -3.8}, {"order": "parallel spins", "energy_meV_per_magnetic_atom": 0}, {"order": "no moments", "energy_meV_per_magnetic_atom": 660}]}, "structure": {"cell": {"a": 8.846}, "sites": [["Cs", "8c", 0.25, 0.25, 0.25], ["Na", "4a", 0, 0, 0], ["Ag", "4b", 0.5, 0.5, 0.5], ["F", "24e", 0.2635, 0, 0]], "relaxed_in": "r²SCAN", "starting_structure": "a calculated one from the Open Quantum Materials Database"}, "ground_state": {"method": "r²SCAN", "program": "dft", "energy_above_hull_meV_per_atom": 0}, "notes_on_the_results": {"notes": ["By their coarse meshes of k-points, the list's energies can be several meV off.", "Spins are opposed in 2/3 of the Ag–Ag pairs at 6.25 Å and in none at 8.85 Å. The spins form alternating (100) layers, 4.4 Å apart. With its spins parallel, the net moment is 2.00 μB per formula unit, which counts the spin outside the spheres too.", "This is the lowest state found from four collinear starts. The list's distances and energies, per Ag, are from rougher runs with fewer k-points, on the structure relaxed from parallel spins. With the full k-points, and relaxed only where that promised a gain, this state lies 4.7 meV per Ag below parallel spins. Relaxing this order promised next to no gain, so its structure is the one to which the parallel start relaxed. In the list, the state at +660 is a metal.", "Without a U, the gap in r²SCAN of a compound with moments on an open d shell can be several times too narrow."]}}